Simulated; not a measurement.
{"formula": "Cu3O2(PO4)", "space_group": "Cmc2_1", "property": "relaxed structure and formation energy", "method": {"name": "r²SCAN", "program": "dft", "known_error": "On oxides and halides in our tests, it missed measured formation enthalpies by 0.07 eV per atom and volumes by 1% on average. Its competing phases and elements may have used any of our builds. Put on one zero, their energies agreed within 0.13 meV per atom in nine of ten, but about one magnetic run in fifty ended in another state."}, "notes": ["The hull is built from a list of measured and predicted phases of these elements, in the same method. Most of those were relaxed by a learned potential and then loosely by DFT, which in a few left the potential's cell as it was.", "In our tests the cohesive energies of 22 transition metals missed by 0.4 eV per atom on average, and a compound carries its elements' errors in proportion.", "A label such as Cu1 counts that element's sites, in the structure's order.", "The formation energy is relative to fcc Cu, black P (measured enthalpies usually start from red P or else from white P, which lies higher) and O₂ molecules.", "Our list of phases has no other structure of this formula, so none was compared.", "Its gap is called direct or indirect in the zone of the magnetic cell, which is twice as large as the crystal's primitive cell and folds its bands.", "r²SCAN can choose the wrong magnetic order, or give one to a crystal that really has none."], "caution": "Some of these results are doubtful; see the notes after them.", "values": {"formation_energy_eV_per_atom": -1.246, "energy_above_hull_meV_per_atom": 72, "cohesive_energy_eV_per_atom": 4.46, "band_gap_eV": 0.89, "gap_is_direct": false, "least_direct_gap_eV": 1.01, "density_g_per_cm3": 4.58, "volume_Å3_per_atom": 11.53, "magnetic_order": "antiferromagnetic", "kind_of_order_is_decided_in_this_method": true, "net_moment_μB_per_formula_unit": 0.0, "dimensions_of_bonding": 3, "is_polar": true, "nearest_neighbours_Å": {"P–O": 1.53, "Cu–O": 1.81}, "neighbours": {"Cu1": "4 O at 1.81 Å [CuO₄ square]", "Cu2": "6 O (4 at 1.89 to 2.06 and 2 at 2.46 to 2.70 Å) [1 more O at 3.06 Å]", "P": "4 O (2 at 1.53, 1 at 1.56 and 1 at 1.58 Å)", "O1 and O2": "1 P at 1.56 to 1.58 Å and 2 Cu at 2.03 to 2.06 Å", "O3": "1 P at 1.53 Å and 2 Cu at 1.89 and 2.46 Å", "O4": "4 Cu (2 at 1.81, 1 at 1.89 and 1 at 2.70 Å)"}, "shortest_distances_of_other_pairs_Å": {"Cu–Cu": 2.56, "Cu–P": 2.86}, "lowest_mixture_of_other_formulas": [{"formula": "Cu3(PO4)2", "space_group": "P-1", "share_of_atoms": 0.65, "formation_energy_eV_per_atom": -1.667, "structure_is_from": "the Materials Project"}, {"formula": "Cu3O4", "space_group": "P2_1/c", "share_of_atoms": 0.35, "formation_energy_eV_per_atom": -0.668, "structure_is_by_analogy": true}], "energy_above_that_mixture_meV_per_atom": 72}, "structure": {"cell": {"a": 7.934, "b": 11.407, "c": 5.094}, "sites": [["Cu", "4a", 0, 0.012, 0], ["Cu", "8b", 0.1871, 0.3755, 0.1061], ["P", "4a", 0, 0.3013, 0.5557], ["O", "4a", 0, 0.3293, 0.8549], ["O", "4a", 0, 0.4138, 0.3742], ["O", "8b", 0.1594, 0.2364, 0.4715], ["O", "8b", 0.1604, 0.0139, 0.7471]], "relaxed_in": "r²SCAN", "before_relaxation": {"source": "a calculated one from the Alexandria database", "space_group": "Cmc2_1", "cell": {"a": 8.043, "b": 11.845, "c": 5.173}, "sites": [["Cu", "4a", 0, 0.0103, 0], ["Cu", "8b", 0.1902, 0.3684, 0.1252], ["P", "4a", 0, 0.3012, 0.5656], ["O", "4a", 0, 0.3291, 0.8596], ["O", "4a", 0, 0.4087, 0.3796], ["O", "8b", 0.159, 0.2379, 0.4783], ["O", "8b", 0.1602, 0.0192, 0.7466]]}}, "notes_on_the_results": {"notes": ["DFT reaches this structure both by itself and after a learned potential has taken the relaxation's first steps. No distortion of lower symmetry was looked for, except any that an order of spins or orbitals brings, so the crystal may be unstable against one.", "Through its 4 O, Cu1 shares edges with 4 Cu, and corners with 4 Cu (Cu–O–Cu 134 to 137°). Through its 6 O, Cu2 shares edges with 2 Cu and 1 P, and corners with 6 Cu (Cu–O–Cu 111 to 137°) and 2 P. Through its 4 O, P shares edges with 2 Cu, and corners with 4 Cu.", "Without a U, the gap in r²SCAN of a compound with moments on an open d shell can be several times too narrow."]}, "run_times": {"relaxation_and_ground_state": ["The learned potential PET-MAD, first guess at the structure, which DFT may not use (20 atoms): 23 s on 4 vCPUs (AMD EPYC).", "r²SCAN single point, 5 runs (20 atoms): from 16 s (90 k-points, light settings) to 31 s (90 k-points, spin-polarised, light settings) on 4 vCPUs (AMD EPYC), summing to 2.2 min.", "r²SCAN single point, 16 runs (spin-polarised): from 12 s (20 atoms, 90 k-points, light settings) to 34 s (40 atoms, 96 k-points) on 16 vCPUs (AMD EPYC), summing to 6.0 min.", "r²SCAN relaxation, 2 runs (20 atoms, spin-polarised, 7 steps): 22 s (48 k-points) and 38 s (90 k-points) on 16 vCPUs (AMD EPYC).", "r²SCAN single point with band energies, 3 runs (40 atoms, 96 k-points, spin-polarised): from 41 s (bands at 7 k-points) to 2.1 min (bands at 85 k-points) on 16 vCPUs (AMD EPYC), summing to 4.2 min.", "Together these used 3.1 vCPU-hours."]}}